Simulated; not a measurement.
{"formula": "Cs3In3(PO4)4", "space_group": "C2/c", "property": "spin–orbit splittings at the band edges", "method": {"name": "r²SCAN with spin–orbit coupling", "program": "dft", "known_error": "In our tests on 11 semiconductors with no atom heavier than tellurium, r²SCAN's split-off energies were typically 5% under the measured ones (in Carrier and Wei, arXiv:cond-mat/0403409), while its gaps are usually too narrow, and its spin splittings have had only one test against measurement (Sakano et al., arXiv:1205.3005)."}, "notes": ["The bands, and so the gap, were made self-consistent with spin–orbit coupling, with no atom moved.", "The crystal has an inversion, which with time reversal keeps every level twofold, so no band's spins are split.", "Coordinates of k are in the reciprocal axes of the conventional cell.", "The remaining notes are on the crystal's structure and ground state.", "The gap in r²SCAN is typically 20 to 30% too narrow, by our tests."], "structure": {"cell": {"a": 16.485, "b": 10.112, "c": 9.997, "beta": 91.5}, "sites": [["Cs", "4c", 0.25, 0.25, 0], ["Cs", "8f", 0.1134, 0.0561, 0.6855], ["In", "4e", 0, 0.5842, 0.25], ["In", "8f", 0.1465, 0.3187, 0.3312], ["P", "8f", 0.0108, 0.2855, 0.0613], ["P", "8f", 0.1993, 0.4153, 0.6447], ["O", "8f", 0.0293, 0.4174, 0.3857], ["O", "8f", 0.0379, 0.2927, 0.916], ["O", "8f", 0.0598, 0.185, 0.4263], ["O", "8f", 0.085, 0.2488, 0.1485], ["O", "8f", 0.1164, 0.3633, 0.6841], ["O", "8f", 0.208, 0.419, 0.4915], ["O", "8f", 0.2127, 0.4452, 0.2031], ["O", "8f", 0.2337, 0.1738, 0.2939]], "relaxed_in": "r²SCAN", "starting_structure": "a measured one from the Crystallography Open Database"}, "values": {"r²SCAN_gap_without_the_coupling_eV": 4.04, "r²SCAN_gap_with_the_coupling_eV": 4.04, "valence_top_at": "zone-boundary point k = (0.5, 0.5, −0.5)", "conduction_bottom_at": "Γ", "valence_spin_splitting_meV": 0, "valence_spin_splitting_coefficient_α_eV_Å": 0, "conduction_spin_splitting_meV": 0, "conduction_spin_splitting_coefficient_α_eV_Å": 0}, "ground_state": {"method": "r²SCAN", "program": "dft", "energy_above_hull_meV_per_atom": 0, "magnetic_order": "none"}, "notes_on_the_results": {"notes": ["Without the coupling, neither edge is a threefold level that lies clear of the other bands, so no split-off energy is given."]}, "run_times": {"this_property": ["r²SCAN+SOC single point with band energies (52 atoms, 18 k-points, with a search for the band edges over many further k-points): 35 s on 16 vCPUs (AMD EPYC)."]}}